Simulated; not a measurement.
{"formula": "Rb2BaIrO5", "space_group": "Immm", "property": "refractive index and optical absorption", "method": {"name": "r²SCAN by independent particles, moved to HSE06's gap, without excitons, local fields, phonons or spin–orbit coupling", "program": "dft", "known_error": "We have no test on magnets, and in our tests on 54 other crystals with direct gaps over 1.2 eV, it missed the refractive index measured below the gap by 3% on average."}, "notes": ["Spin–orbit coupling, which is left out, may change the gap and this spectrum.", "The onsets share the error of HSE06's gap. In our one test on a magnet of a 4d or 5d metal HSE06's gap was about 2 eV wider than the measured one, and in 44 magnetic insulators of 3d metals it missed by 0.7 eV on average.", "The remaining notes are on the crystal's structure and ground state.", "The magnetic orders were compared without spin–orbit coupling, which is strong on Ir, and can change which is lowest.", "r²SCAN can choose the wrong magnetic order, or give one to a crystal that really has none."], "caution": "Some of these results are doubtful; see the notes after them.", "values": {"refractive_index_at_long_wavelengths": 2.29, "electronic_permittivity": 5.25, "refractive_index_at_589_nm": 2.82, "refractive_index_at_589_nm_by_polarisation": {"along a": 3.3, "along b": 2.7, "along c": 2.37}, "birefringence_at_long_wavelengths": 0.25, "birefringence_at_589_nm": 0.937, "abbe_number": null, "onset_of_direct_absorption_at_1_per_μm_eV": 2.1, "onset_above_band_gap_eV": 0.2, "onset_of_direct_absorption_at_10_per_μm_eV": 2.39, "direct_absorption_at_589_nm_per_μm": 1.1, "efficiency_of_an_ideal_solar_cell_0.5_μm_thick_by_direct_absorption_percent": 15.1}, "structure": {"cell": {"a": 3.864, "b": 5.981, "c": 13.245}, "sites": [["Rb", "4i", 0, 0, 0.2806], ["Ba", "2b", 0, 0.5, 0.5], ["Ir", "2d", 0.5, 0, 0.5], ["O", "2c", 0.5, 0.5, 0], ["O", "8l", 0, 0.2676, 0.1016]], "relaxed_in": "r²SCAN", "starting_structure": "a calculated one from the Alexandria database"}, "ground_state": {"method": "r²SCAN", "program": "dft", "energy_above_hull_meV_per_atom": 4, "magnetic_order": "antiferromagnetic"}, "notes_on_the_results": {"notes": ["Every transition is moved up by 1.25 eV, which makes the least direct gap 2.02 eV, as in HSE06. The band gap in HSE06 is 1.91 eV, and without phonons nothing is absorbed between the two.", "The transition across r²SCAN's least direct gap is forbidden or nearly so: its Kane energy 2|p|²/m is under 0.01 eV. No transition at that point up to 3.0 eV higher has a mean Kane energy of 1 eV.", "Some polarisation reaches 1 per μm at 2.09 eV, and at 2.42 eV all of them do, a spread of 0.33 eV. By axis, it is first reached at 2.11 eV along a, 2.09 eV along b and 2.42 eV along c. In between, the strongest absorption falls back to 0.80 per μm, at 2.32 eV.", "Up to 9 eV, the mean ε₂, smoothed by 0.1 eV, has peaks of 8.6 at 2.5 eV, 9.2 at 3.6 eV, 5.8 at 7.5 eV and 4.1 at 8.5 eV.", "Light of 589 nm lies above the direct gap, so the index there is the real part of a complex one, which we haven't tested and which can change fast with the wavelength. The mean index doesn't rise from 656 nm to 486, where it is 2.60 and 1.23, so it has no Abbe number.", "Sunlight (AM1.5G) offers 16.8 mA/cm² above the band gap of 1.91 eV, of which a film 500 nm thick on a mirror, with no reflection at its front, absorbs 10.3 by direct transitions. With only the radiative loss of a perfect absorber with that gap, a film's efficiency would be 15.1%. That is as uncertain as the absorption near the edge.", "The shift exceeds the gap that it corrects, so the strength of the absorption near the edge is uncertain. Where that absorption is strong, the index is uncertain too, even at long wavelengths. In a magnet one shift for all transitions is crude, and those within an ion's own shell, which colour many such crystals, are missing. If p, d or f levels of Ir form a band edge, spin–orbit coupling mixes them, which can brighten a weak or forbidden transition, though not one that parity forbids, and can shrink the spread between polarisations.", "The remaining notes are on the crystal's structure and ground state.", "Without a U, the gap in r²SCAN of a compound with moments on an open d shell can be several times too narrow."]}, "run_times": {"this_property": ["HSE06 single point with band energies (18 atoms, 3×3×3 k-mesh, bands at 7 k-points, spin-polarised): 66 s on 16 vCPUs (Intel Xeon).", "r²SCAN single point with independent-particle optics (18 atoms, 240 k-points, 120-point k-mesh for the optics, 157 bands, k·p interpolation between the k-points, spin-polarised): 2.0 min on 16 vCPUs (Intel Xeon).", "r²SCAN single point with independent-particle optics (18 atoms, 240 k-points, 1 k-point for the optics, 45 empty bands, spin-polarised): 72 s on 16 vCPUs (Intel Xeon).", "Together these used 68 vCPU-minutes."]}}